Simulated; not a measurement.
{"formula": "Ba2YUO6", "space_group": "I4/m", "property": "band gap", "method": {"name": "HSE06, without phonons or spin–orbit coupling", "program": "dft", "known_error": "We have no test on such magnets, and in our tests on four magnetic dioxides of actinides HSE06 missed the measured gap by 0.3 eV on average."}, "notes": ["Spin–orbit coupling, which is left out, splits a partly filled f shell, and may change this gap markedly.", "Coordinates of k are in the reciprocal axes of the conventional cell.", "The remaining notes are on the crystal's structure and ground state.", "The ground state's moments on uranium are the spins alone, without the orbital moments that spin–orbit coupling brings. The real moments on uranium, and their order, may be quite different, or they may vanish.", "r²SCAN+U can choose the wrong magnetic order, or give one to a crystal that really has none."], "caution": "The crystal's structure or ground state is in some doubt; see the notes after the results.", "values": {"band_gap_eV": 3.92, "gap_type": "direct", "valence_top_at": "zone-boundary point k = (0.5, 0, 0.5)", "conduction_bottom_at": "zone-boundary point k = (0.5, 0, 0.5)", "least_direct_gap_eV": 3.92, "band_gap_with_spin_orbit_eV": null, "sizes_of_the_largest_moments_within_atomic_spheres_μB": {"U": 0.88}}, "structure": {"cell": {"a": 6.117, "c": 8.814}, "sites": [["Ba", "4d", 0, 0.5, 0.25], ["Y", "2a", 0, 0, 0], ["U", "2b", 0, 0, 0.5], ["O", "4e", 0, 0, 0.2554], ["O", "8h", 0.2042, 0.3078, 0]], "relaxed_in": "r²SCAN+U (U = 1 eV on uranium)", "starting_structure": "a calculated one from the Alexandria database"}, "ground_state": {"method": "r²SCAN+U", "program": "dft", "energy_above_hull_meV_per_atom": 0, "band_gap_eV": 2.74, "band_gap_with_spin_orbit_eV": 2.53, "magnetic_order": "ferromagnetic", "kind_of_order_is_decided_in_this_method": false}, "notes_on_the_results": {"notes": ["Both edges belong to the majority spin.", "The valence bands are as high at the zone-boundary point k = (0.5, 0.5, 0.5), to within 0.01 eV.", "HSE06 with spin–orbit coupling isn't set up here for magnets. The change that the coupling makes in r²SCAN+U would leave a gap of 3.71 eV, but what it does to this partly filled shell there needn't hold in HSE06.", "The remaining notes are on the crystal's structure and ground state.", "One compound that might be among its lowest competing phases, Ba₁₇U₁₁O₄₂ (from the Materials Project, space group P-1, with 70 atoms in its primitive cell), went uncalculated, so the energy above the hull may be too low.", "Learned potentials relaxed some other structures of this formula and put them higher, and DFT didn't calculate them, so one may still be lower.", "The magnetic order is undecided, since the lowest states are too close to rank with confidence."]}, "run_times": {"this_property": ["HSE06 single point with band energies, 2 runs (10 atoms, 4×4×4 k-mesh, bands at 1 k-point, spin-polarised): 91 to 98 s each on 16 vCPUs (Intel Xeon).", "PBEsol+U single point, 2 runs (10 atoms, 16 k-points, spin-polarised): 8 to 9 s each on 4 vCPUs (Intel Xeon).", "PBEsol+U search for the lowest filling of the orbitals (10 atoms, 16 k-points, spin-polarised, light settings): 77 s on 4 vCPUs (Intel Xeon).", "Together these used 57 vCPU-minutes."]}}